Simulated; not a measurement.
{"series": "N, at the vacancy that O113 leaves in a stack of amorphous HfO₂ on amorphous InGa₃Zn₂O₈, and in stacks made from the same glass, by the channel's share of In among In and Ga", "what_changes": "the channel's share of In among In and Ga, and with it the glass's own bonds and built-in field, as it rearranged when its cations were replaced. So a change between members is partly an accident of this small cell, and needn't have the sign of the mean over a film", "about": "These values are gathered from the members' own records, and the series may have further members that aren't given here. A pair of members is compared in the methods that have both. The methods disagree on it if two put it in opposite orders, each by more than any stated margin, and it's otherwise too close to tell if one is within that margin. Signs are counted likewise. A percentage is null where the mean size is within the margin. Agreement between methods doesn't show that they're right.", "quantities": [{"quantity": "the binding energy against the free atoms or radicals, in eV, with the Fermi level at mid-gap in the material that each member names", "methods_and_checks": ["Plane-wave PAW DFT, with waves that fade out about a cutoff of 510 eV and end at 561, the one k-point (¼, ¼, ¼) and 0.01 eV of Gaussian smearing. The meta-GGA r²SCAN and the screened hybrid HSE06 each relaxed all the atoms, at a fixed lattice. The learned potential PET-MAD proposed the forms. Each defect is in its lowest held charge, and a group such as OH is whole unless a note says otherwise. A layer's band edges are calculated apart, in the same functional on a k-mesh, and lined up by the potential at its inner atoms. They are the bulk material's, and lack a thin layer's confinement, though a monolayer's are those of the lone sheet. A crystal's have r²SCAN's shift from spin–orbit coupling, which nothing else has, and a glass's lie in the tails of its bands. Against 10 measured activation energies of H₂'s reaction with dangling bonds and of the H's loss, with zero-point terms, HSE06 was 0.35 eV off on average (16% of their size). That missed our marks, but beat predicting no change between like cases. The others' mean misses were: HISS 0.36 eV (17%), r²SCAN 0.39 eV (18%). At the Si and Ge of a channel, its barriers counted from H₂ in the gas were on average 0.33 eV too low (21%), and its energies to free an H atom 0.48 eV too high (18%). Some of the measured barriers count from H₂ dissolved in the oxide, which could move that first error by 0.1 eV (6%) either way. Those are all in Si, SiGe, SiC or SiO₂, and no other material's, passivant's or step's energy was checked. r²SCAN's anharmonic X–H stretches were on average 2.6% from 12 measured ones, some of them on free surfaces. That failed our check, as it did no better between like cases than predicting no change. Against 10 measured levels of dangling bonds at Si and SiC under SiO₂, HSE06 was 0.58 eV off on average (28% of the gap). That failed our check, as it did no better between like cases than predicting no change. On Si its +1/0 levels were on average 0.31 eV too low (28%), and its 0/−1 levels 0.13 eV too high (12%). On SiC those of a C adatom over a second-layer C, which may not be the measured centre, were 2.01 eV too high (62%). Against 46 measured levels of main-group defects in bulk crystals, placed in the middle of such stacks' channels, HSE06 gave a value for 43, and was 0.13 eV off on average (7% of the gap). That missed our marks, but beat predicting no change between like cases. Against 24 measured levels of transition metals placed likewise, HSE06 was 0.18 eV off on average (13% of the gap). That passed our check. Against 9 measured levels in insulators, which are less surely assigned, HSE06 gave a value for 7, and was 0.54 eV off on average (8% of the insulator's calculated gap), mostly too low. That missed our marks, but beat predicting no change between like cases. Against 36 measured valence offsets at insulators, HSE06 was 0.73 eV off on average (36% of their size), mostly too low. That missed our marks, but beat predicting no change between like cases. HSE06's isotropic hyperfine couplings were a median of 22% from 9 measured ones. That missed our marks, but beat predicting no change between like cases."], "members": [{"member": "25%: a vacancy of O, with amorphous InGa₃Zn₂O₈", "note": "At mid-gap HSE06 has the charge +2 when bare, and +5 with the passivant. In HSE06's charge +1 the passivated vacancy has moved or spread, by the test that the bare one has. Such a charge's energies and levels include that rearrangement. Bare: In HSE06's charge +2 the stack has rebonded well beyond the defect, and an atom over 5 Å away has moved by over 1 Å. Its energy and levels include that rearrangement. With the passivant: In HSE06 these atoms have left their sites in the clean stack, by up to 2.8 Å: in charge +5, +4 and +1, N261, Ga15, Zn42, O91 and Hf144; in charge +3, N261, Ga15, Zn42 and Hf144; in charge +2, Ga15, Zn42 and Hf144; in charge −1, Zn51. The energies and levels of such a charge include that rearrangement. With the passivant: In charge +1, 0 and −1 the atoms ended in different forms in HSE06 and r²SCAN, so part of their difference is one of structure. With the passivant: In HSE06's charge +5, +4, +3, +2 and +1 the stack has rebonded well beyond the defect, and an atom over 5 Å away has moved by over 1 Å. Its energy and levels include that rearrangement. "}, {"member": "75%: a vacancy of O, with amorphous In₃GaZn₂O₈", "note": "At mid-gap HSE06 has the charge +2 when bare, and +5 with the passivant. With the passivant: In HSE06 these atoms have left their sites in the clean stack, by up to 2.5 Å: in charge +5, +4, +3 and +1, N261 and O193. The energies and levels of such a charge include that rearrangement. With the passivant: In HSE06's charge +5 the stack has rebonded well beyond the defect, and an atom over 5 Å away has moved by over 1 Å. Its energy and levels include that rearrangement. ", "r²SCAN": 1.81}]}, {"quantity": "the energy that passivation takes up, in eV, with atoms exchanged with their elements and the Fermi level at mid-gap in the material that each member names", "methods_and_checks": ["Plane-wave PAW DFT, with waves that fade out about a cutoff of 510 eV and end at 561, the one k-point (¼, ¼, ¼) and 0.01 eV of Gaussian smearing. The meta-GGA r²SCAN and the screened hybrid HSE06 each relaxed all the atoms, at a fixed lattice. The learned potential PET-MAD proposed the forms. Each defect is in its lowest held charge, and a group such as OH is whole unless a note says otherwise. A layer's band edges are calculated apart, in the same functional on a k-mesh, and lined up by the potential at its inner atoms. They are the bulk material's, and lack a thin layer's confinement, though a monolayer's are those of the lone sheet. A crystal's have r²SCAN's shift from spin–orbit coupling, which nothing else has, and a glass's lie in the tails of its bands. Against 10 measured activation energies of H₂'s reaction with dangling bonds and of the H's loss, with zero-point terms, HSE06 was 0.35 eV off on average (16% of their size). That missed our marks, but beat predicting no change between like cases. The others' mean misses were: HISS 0.36 eV (17%), r²SCAN 0.39 eV (18%). At the Si and Ge of a channel, its barriers counted from H₂ in the gas were on average 0.33 eV too low (21%), and its energies to free an H atom 0.48 eV too high (18%). Some of the measured barriers count from H₂ dissolved in the oxide, which could move that first error by 0.1 eV (6%) either way. Those are all in Si, SiGe, SiC or SiO₂, and no other material's, passivant's or step's energy was checked. r²SCAN's anharmonic X–H stretches were on average 2.6% from 12 measured ones, some of them on free surfaces. That failed our check, as it did no better between like cases than predicting no change. Against 10 measured levels of dangling bonds at Si and SiC under SiO₂, HSE06 was 0.58 eV off on average (28% of the gap). That failed our check, as it did no better between like cases than predicting no change. On Si its +1/0 levels were on average 0.31 eV too low (28%), and its 0/−1 levels 0.13 eV too high (12%). On SiC those of a C adatom over a second-layer C, which may not be the measured centre, were 2.01 eV too high (62%). Against 46 measured levels of main-group defects in bulk crystals, placed in the middle of such stacks' channels, HSE06 gave a value for 43, and was 0.13 eV off on average (7% of the gap). That missed our marks, but beat predicting no change between like cases. Against 24 measured levels of transition metals placed likewise, HSE06 was 0.18 eV off on average (13% of the gap). That passed our check. Against 9 measured levels in insulators, which are less surely assigned, HSE06 gave a value for 7, and was 0.54 eV off on average (8% of the insulator's calculated gap), mostly too low. That missed our marks, but beat predicting no change between like cases. Against 36 measured valence offsets at insulators, HSE06 was 0.73 eV off on average (36% of their size), mostly too low. That missed our marks, but beat predicting no change between like cases. HSE06's isotropic hyperfine couplings were a median of 22% from 9 measured ones. That missed our marks, but beat predicting no change between like cases."], "members": [{"member": "25%: a vacancy of O, with amorphous InGa₃Zn₂O₈", "note": "At mid-gap HSE06 has the charge +2 when bare, and +5 with the passivant. In HSE06's charge +1 the passivated vacancy has moved or spread, by the test that the bare one has. Such a charge's energies and levels include that rearrangement. Bare: In HSE06's charge +2 the stack has rebonded well beyond the defect, and an atom over 5 Å away has moved by over 1 Å. Its energy and levels include that rearrangement. With the passivant: In HSE06 these atoms have left their sites in the clean stack, by up to 2.8 Å: in charge +5, +4 and +1, N261, Ga15, Zn42, O91 and Hf144; in charge +3, N261, Ga15, Zn42 and Hf144; in charge +2, Ga15, Zn42 and Hf144; in charge −1, Zn51. The energies and levels of such a charge include that rearrangement. With the passivant: In charge +1, 0 and −1 the atoms ended in different forms in HSE06 and r²SCAN, so part of their difference is one of structure. With the passivant: In HSE06's charge +5, +4, +3, +2 and +1 the stack has rebonded well beyond the defect, and an atom over 5 Å away has moved by over 1 Å. Its energy and levels include that rearrangement. ", "HISS": -0.6}, {"member": "75%: a vacancy of O, with amorphous In₃GaZn₂O₈", "note": "At mid-gap HSE06 has the charge +2 when bare, and +5 with the passivant. With the passivant: In HSE06 these atoms have left their sites in the clean stack, by up to 2.5 Å: in charge +5, +4, +3 and +1, N261 and O193. The energies and levels of such a charge include that rearrangement. With the passivant: In HSE06's charge +5 the stack has rebonded well beyond the defect, and an atom over 5 Å away has moved by over 1 Å. Its energy and levels include that rearrangement. ", "r²SCAN": 2.97}]}, {"quantity": "the level +5/+4 with the passivant, in eV over the valence edge of the material that each member names", "methods_and_checks": ["Plane-wave PAW DFT, with waves that fade out about a cutoff of 510 eV and end at 561, the one k-point (¼, ¼, ¼) and 0.01 eV of Gaussian smearing. The meta-GGA r²SCAN and the screened hybrid HSE06 each relaxed all the atoms, at a fixed lattice. The learned potential PET-MAD proposed the forms. Each defect is in its lowest held charge, and a group such as OH is whole unless a note says otherwise. A layer's band edges are calculated apart, in the same functional on a k-mesh, and lined up by the potential at its inner atoms. They are the bulk material's, and lack a thin layer's confinement, though a monolayer's are those of the lone sheet. A crystal's have r²SCAN's shift from spin–orbit coupling, which nothing else has, and a glass's lie in the tails of its bands. Against 10 measured activation energies of H₂'s reaction with dangling bonds and of the H's loss, with zero-point terms, HSE06 was 0.35 eV off on average (16% of their size). That missed our marks, but beat predicting no change between like cases. The others' mean misses were: HISS 0.36 eV (17%), r²SCAN 0.39 eV (18%). At the Si and Ge of a channel, its barriers counted from H₂ in the gas were on average 0.33 eV too low (21%), and its energies to free an H atom 0.48 eV too high (18%). Some of the measured barriers count from H₂ dissolved in the oxide, which could move that first error by 0.1 eV (6%) either way. Those are all in Si, SiGe, SiC or SiO₂, and no other material's, passivant's or step's energy was checked. r²SCAN's anharmonic X–H stretches were on average 2.6% from 12 measured ones, some of them on free surfaces. That failed our check, as it did no better between like cases than predicting no change. Against 10 measured levels of dangling bonds at Si and SiC under SiO₂, HSE06 was 0.58 eV off on average (28% of the gap). That failed our check, as it did no better between like cases than predicting no change. On Si its +1/0 levels were on average 0.31 eV too low (28%), and its 0/−1 levels 0.13 eV too high (12%). On SiC those of a C adatom over a second-layer C, which may not be the measured centre, were 2.01 eV too high (62%). Against 46 measured levels of main-group defects in bulk crystals, placed in the middle of such stacks' channels, HSE06 gave a value for 43, and was 0.13 eV off on average (7% of the gap). That missed our marks, but beat predicting no change between like cases. Against 24 measured levels of transition metals placed likewise, HSE06 was 0.18 eV off on average (13% of the gap). That passed our check. Against 9 measured levels in insulators, which are less surely assigned, HSE06 gave a value for 7, and was 0.54 eV off on average (8% of the insulator's calculated gap), mostly too low. That missed our marks, but beat predicting no change between like cases. Against 36 measured valence offsets at insulators, HSE06 was 0.73 eV off on average (36% of their size), mostly too low. That missed our marks, but beat predicting no change between like cases. HSE06's isotropic hyperfine couplings were a median of 22% from 9 measured ones. That missed our marks, but beat predicting no change between like cases."], "members": [{"member": "25%: a vacancy of O, with amorphous InGa₃Zn₂O₈", "note": "In HSE06's charge +1 the passivated vacancy has moved or spread, by the test that the bare one has. Such a charge's energies and levels include that rearrangement. Bare: In HSE06's charge +2 the stack has rebonded well beyond the defect, and an atom over 5 Å away has moved by over 1 Å. Its energy and levels include that rearrangement. With the passivant: In HSE06 these atoms have left their sites in the clean stack, by up to 2.8 Å: in charge +5, +4 and +1, N261, Ga15, Zn42, O91 and Hf144; in charge +3, N261, Ga15, Zn42 and Hf144; in charge +2, Ga15, Zn42 and Hf144; in charge −1, Zn51. The energies and levels of such a charge include that rearrangement. With the passivant: In charge +1, 0 and −1 the atoms ended in different forms in HSE06 and r²SCAN, so part of their difference is one of structure. With the passivant: In HSE06's charge +5, +4, +3, +2 and +1 the stack has rebonded well beyond the defect, and an atom over 5 Å away has moved by over 1 Å. Its energy and levels include that rearrangement. "}, {"member": "75%: a vacancy of O, with amorphous In₃GaZn₂O₈", "note": "With the passivant: In HSE06 these atoms have left their sites in the clean stack, by up to 2.5 Å: in charge +5, +4, +3 and +1, N261 and O193. The energies and levels of such a charge include that rearrangement. With the passivant: In HSE06's charge +5 the stack has rebonded well beyond the defect, and an atom over 5 Å away has moved by over 1 Å. Its energy and levels include that rearrangement. "}]}, {"quantity": "the level +4/+3 with the passivant, in eV over the valence edge of the material that each member names", "methods_and_checks": ["Plane-wave PAW DFT, with waves that fade out about a cutoff of 510 eV and end at 561, the one k-point (¼, ¼, ¼) and 0.01 eV of Gaussian smearing. The meta-GGA r²SCAN and the screened hybrid HSE06 each relaxed all the atoms, at a fixed lattice. The learned potential PET-MAD proposed the forms. Each defect is in its lowest held charge, and a group such as OH is whole unless a note says otherwise. A layer's band edges are calculated apart, in the same functional on a k-mesh, and lined up by the potential at its inner atoms. They are the bulk material's, and lack a thin layer's confinement, though a monolayer's are those of the lone sheet. A crystal's have r²SCAN's shift from spin–orbit coupling, which nothing else has, and a glass's lie in the tails of its bands. Against 10 measured activation energies of H₂'s reaction with dangling bonds and of the H's loss, with zero-point terms, HSE06 was 0.35 eV off on average (16% of their size). That missed our marks, but beat predicting no change between like cases. The others' mean misses were: HISS 0.36 eV (17%), r²SCAN 0.39 eV (18%). At the Si and Ge of a channel, its barriers counted from H₂ in the gas were on average 0.33 eV too low (21%), and its energies to free an H atom 0.48 eV too high (18%). Some of the measured barriers count from H₂ dissolved in the oxide, which could move that first error by 0.1 eV (6%) either way. Those are all in Si, SiGe, SiC or SiO₂, and no other material's, passivant's or step's energy was checked. r²SCAN's anharmonic X–H stretches were on average 2.6% from 12 measured ones, some of them on free surfaces. That failed our check, as it did no better between like cases than predicting no change. Against 10 measured levels of dangling bonds at Si and SiC under SiO₂, HSE06 was 0.58 eV off on average (28% of the gap). That failed our check, as it did no better between like cases than predicting no change. On Si its +1/0 levels were on average 0.31 eV too low (28%), and its 0/−1 levels 0.13 eV too high (12%). On SiC those of a C adatom over a second-layer C, which may not be the measured centre, were 2.01 eV too high (62%). Against 46 measured levels of main-group defects in bulk crystals, placed in the middle of such stacks' channels, HSE06 gave a value for 43, and was 0.13 eV off on average (7% of the gap). That missed our marks, but beat predicting no change between like cases. Against 24 measured levels of transition metals placed likewise, HSE06 was 0.18 eV off on average (13% of the gap). That passed our check. Against 9 measured levels in insulators, which are less surely assigned, HSE06 gave a value for 7, and was 0.54 eV off on average (8% of the insulator's calculated gap), mostly too low. That missed our marks, but beat predicting no change between like cases. Against 36 measured valence offsets at insulators, HSE06 was 0.73 eV off on average (36% of their size), mostly too low. That missed our marks, but beat predicting no change between like cases. HSE06's isotropic hyperfine couplings were a median of 22% from 9 measured ones. That missed our marks, but beat predicting no change between like cases."], "members": [{"member": "25%: a vacancy of O, with amorphous InGa₃Zn₂O₈", "note": "In HSE06's charge +1 the passivated vacancy has moved or spread, by the test that the bare one has. Such a charge's energies and levels include that rearrangement. Bare: In HSE06's charge +2 the stack has rebonded well beyond the defect, and an atom over 5 Å away has moved by over 1 Å. Its energy and levels include that rearrangement. With the passivant: In HSE06 these atoms have left their sites in the clean stack, by up to 2.8 Å: in charge +5, +4 and +1, N261, Ga15, Zn42, O91 and Hf144; in charge +3, N261, Ga15, Zn42 and Hf144; in charge +2, Ga15, Zn42 and Hf144; in charge −1, Zn51. The energies and levels of such a charge include that rearrangement. With the passivant: In charge +1, 0 and −1 the atoms ended in different forms in HSE06 and r²SCAN, so part of their difference is one of structure. With the passivant: In HSE06's charge +5, +4, +3, +2 and +1 the stack has rebonded well beyond the defect, and an atom over 5 Å away has moved by over 1 Å. Its energy and levels include that rearrangement. ", "HSE06": 2.31, "HISS": 2.87, "TASK": 0.56, "r²SCAN": 1.11}, {"member": "75%: a vacancy of O, with amorphous In₃GaZn₂O₈", "note": "With the passivant: In HSE06 these atoms have left their sites in the clean stack, by up to 2.5 Å: in charge +5, +4, +3 and +1, N261 and O193. The energies and levels of such a charge include that rearrangement. With the passivant: In HSE06's charge +5 the stack has rebonded well beyond the defect, and an atom over 5 Å away has moved by over 1 Å. Its energy and levels include that rearrangement. ", "HSE06": 1.46, "HISS": 2.02, "TASK": 0.55, "r²SCAN": 0.55}], "agreement": {"margin": 0.05, "HISS against HSE06": {"on_each_member's_sign": {"agree": 2, "disagree": 0}, "on_each_pair's_order": {"agree": 1, "disagree": 0}, "mean_difference": 0.56, "mean_absolute_difference_as_percent_of_the_mean_size": 29.7, "mean_absolute_difference_in_changes_between_members_as_percent_of_their_mean_size": 0.0}, "TASK against HSE06": {"on_each_member's_sign": {"agree": 2, "disagree": 0}, "on_each_pair's_order": {"agree": 0, "disagree": 0, "too_close_to_tell": 1}, "mean_difference": -1.33, "mean_absolute_difference_as_percent_of_the_mean_size": 70.6, "mean_absolute_difference_in_changes_between_members_as_percent_of_their_mean_size": 98.8}, "r²SCAN against HSE06": {"on_each_member's_sign": {"agree": 2, "disagree": 0}, "on_each_pair's_order": {"agree": 1, "disagree": 0}, "mean_difference": -1.05, "mean_absolute_difference_as_percent_of_the_mean_size": 56.0, "mean_absolute_difference_in_changes_between_members_as_percent_of_their_mean_size": 34.1}}}, {"quantity": "the level +3/+2 with the passivant, in eV over the valence edge of the material that each member names", "methods_and_checks": ["Plane-wave PAW DFT, with waves that fade out about a cutoff of 510 eV and end at 561, the one k-point (¼, ¼, ¼) and 0.01 eV of Gaussian smearing. The meta-GGA r²SCAN and the screened hybrid HSE06 each relaxed all the atoms, at a fixed lattice. The learned potential PET-MAD proposed the forms. Each defect is in its lowest held charge, and a group such as OH is whole unless a note says otherwise. A layer's band edges are calculated apart, in the same functional on a k-mesh, and lined up by the potential at its inner atoms. They are the bulk material's, and lack a thin layer's confinement, though a monolayer's are those of the lone sheet. A crystal's have r²SCAN's shift from spin–orbit coupling, which nothing else has, and a glass's lie in the tails of its bands. Against 10 measured activation energies of H₂'s reaction with dangling bonds and of the H's loss, with zero-point terms, HSE06 was 0.35 eV off on average (16% of their size). That missed our marks, but beat predicting no change between like cases. The others' mean misses were: HISS 0.36 eV (17%), r²SCAN 0.39 eV (18%). At the Si and Ge of a channel, its barriers counted from H₂ in the gas were on average 0.33 eV too low (21%), and its energies to free an H atom 0.48 eV too high (18%). Some of the measured barriers count from H₂ dissolved in the oxide, which could move that first error by 0.1 eV (6%) either way. Those are all in Si, SiGe, SiC or SiO₂, and no other material's, passivant's or step's energy was checked. r²SCAN's anharmonic X–H stretches were on average 2.6% from 12 measured ones, some of them on free surfaces. That failed our check, as it did no better between like cases than predicting no change. Against 10 measured levels of dangling bonds at Si and SiC under SiO₂, HSE06 was 0.58 eV off on average (28% of the gap). That failed our check, as it did no better between like cases than predicting no change. On Si its +1/0 levels were on average 0.31 eV too low (28%), and its 0/−1 levels 0.13 eV too high (12%). On SiC those of a C adatom over a second-layer C, which may not be the measured centre, were 2.01 eV too high (62%). Against 46 measured levels of main-group defects in bulk crystals, placed in the middle of such stacks' channels, HSE06 gave a value for 43, and was 0.13 eV off on average (7% of the gap). That missed our marks, but beat predicting no change between like cases. Against 24 measured levels of transition metals placed likewise, HSE06 was 0.18 eV off on average (13% of the gap). That passed our check. Against 9 measured levels in insulators, which are less surely assigned, HSE06 gave a value for 7, and was 0.54 eV off on average (8% of the insulator's calculated gap), mostly too low. That missed our marks, but beat predicting no change between like cases. Against 36 measured valence offsets at insulators, HSE06 was 0.73 eV off on average (36% of their size), mostly too low. That missed our marks, but beat predicting no change between like cases. HSE06's isotropic hyperfine couplings were a median of 22% from 9 measured ones. That missed our marks, but beat predicting no change between like cases."], "members": [{"member": "25%: a vacancy of O, with amorphous InGa₃Zn₂O₈", "note": "In HSE06's charge +1 the passivated vacancy has moved or spread, by the test that the bare one has. Such a charge's energies and levels include that rearrangement. Bare: In HSE06's charge +2 the stack has rebonded well beyond the defect, and an atom over 5 Å away has moved by over 1 Å. Its energy and levels include that rearrangement. With the passivant: In HSE06 these atoms have left their sites in the clean stack, by up to 2.8 Å: in charge +5, +4 and +1, N261, Ga15, Zn42, O91 and Hf144; in charge +3, N261, Ga15, Zn42 and Hf144; in charge +2, Ga15, Zn42 and Hf144; in charge −1, Zn51. The energies and levels of such a charge include that rearrangement. With the passivant: In charge +1, 0 and −1 the atoms ended in different forms in HSE06 and r²SCAN, so part of their difference is one of structure. With the passivant: In HSE06's charge +5, +4, +3, +2 and +1 the stack has rebonded well beyond the defect, and an atom over 5 Å away has moved by over 1 Å. Its energy and levels include that rearrangement. ", "HSE06": 2.89, "HISS": 3.44, "TASK": 2.34, "r²SCAN": 1.99}, {"member": "75%: a vacancy of O, with amorphous In₃GaZn₂O₈", "note": "In HSE06 these two charges are never the lowest together. With the passivant: In HSE06 these atoms have left their sites in the clean stack, by up to 2.5 Å: in charge +5, +4, +3 and +1, N261 and O193. The energies and levels of such a charge include that rearrangement. With the passivant: In HSE06's charge +5 the stack has rebonded well beyond the defect, and an atom over 5 Å away has moved by over 1 Å. Its energy and levels include that rearrangement. ", "HISS": 2.39, "TASK": 0.56, "r²SCAN": 0.75}]}, {"quantity": "the level +2/+1 with the passivant, in eV over the valence edge of the material that each member names", "methods_and_checks": ["Plane-wave PAW DFT, with waves that fade out about a cutoff of 510 eV and end at 561, the one k-point (¼, ¼, ¼) and 0.01 eV of Gaussian smearing. The meta-GGA r²SCAN and the screened hybrid HSE06 each relaxed all the atoms, at a fixed lattice. The learned potential PET-MAD proposed the forms. Each defect is in its lowest held charge, and a group such as OH is whole unless a note says otherwise. A layer's band edges are calculated apart, in the same functional on a k-mesh, and lined up by the potential at its inner atoms. They are the bulk material's, and lack a thin layer's confinement, though a monolayer's are those of the lone sheet. A crystal's have r²SCAN's shift from spin–orbit coupling, which nothing else has, and a glass's lie in the tails of its bands. Against 10 measured activation energies of H₂'s reaction with dangling bonds and of the H's loss, with zero-point terms, HSE06 was 0.35 eV off on average (16% of their size). That missed our marks, but beat predicting no change between like cases. The others' mean misses were: HISS 0.36 eV (17%), r²SCAN 0.39 eV (18%). At the Si and Ge of a channel, its barriers counted from H₂ in the gas were on average 0.33 eV too low (21%), and its energies to free an H atom 0.48 eV too high (18%). Some of the measured barriers count from H₂ dissolved in the oxide, which could move that first error by 0.1 eV (6%) either way. Those are all in Si, SiGe, SiC or SiO₂, and no other material's, passivant's or step's energy was checked. r²SCAN's anharmonic X–H stretches were on average 2.6% from 12 measured ones, some of them on free surfaces. That failed our check, as it did no better between like cases than predicting no change. Against 10 measured levels of dangling bonds at Si and SiC under SiO₂, HSE06 was 0.58 eV off on average (28% of the gap). That failed our check, as it did no better between like cases than predicting no change. On Si its +1/0 levels were on average 0.31 eV too low (28%), and its 0/−1 levels 0.13 eV too high (12%). On SiC those of a C adatom over a second-layer C, which may not be the measured centre, were 2.01 eV too high (62%). Against 46 measured levels of main-group defects in bulk crystals, placed in the middle of such stacks' channels, HSE06 gave a value for 43, and was 0.13 eV off on average (7% of the gap). That missed our marks, but beat predicting no change between like cases. Against 24 measured levels of transition metals placed likewise, HSE06 was 0.18 eV off on average (13% of the gap). That passed our check. Against 9 measured levels in insulators, which are less surely assigned, HSE06 gave a value for 7, and was 0.54 eV off on average (8% of the insulator's calculated gap), mostly too low. That missed our marks, but beat predicting no change between like cases. Against 36 measured valence offsets at insulators, HSE06 was 0.73 eV off on average (36% of their size), mostly too low. That missed our marks, but beat predicting no change between like cases. HSE06's isotropic hyperfine couplings were a median of 22% from 9 measured ones. That missed our marks, but beat predicting no change between like cases."], "members": [{"member": "25%: a vacancy of O, with amorphous InGa₃Zn₂O₈", "note": "In HSE06 these two charges are never the lowest together. In HSE06's charge +1 the passivated vacancy has moved or spread, by the test that the bare one has. Such a charge's energies and levels include that rearrangement. Bare: In HSE06's charge +2 the stack has rebonded well beyond the defect, and an atom over 5 Å away has moved by over 1 Å. Its energy and levels include that rearrangement. With the passivant: In HSE06 these atoms have left their sites in the clean stack, by up to 2.8 Å: in charge +5, +4 and +1, N261, Ga15, Zn42, O91 and Hf144; in charge +3, N261, Ga15, Zn42 and Hf144; in charge +2, Ga15, Zn42 and Hf144; in charge −1, Zn51. The energies and levels of such a charge include that rearrangement. With the passivant: In charge +1, 0 and −1 the atoms ended in different forms in HSE06 and r²SCAN, so part of their difference is one of structure. With the passivant: In HSE06's charge +5, +4, +3, +2 and +1 the stack has rebonded well beyond the defect, and an atom over 5 Å away has moved by over 1 Å. Its energy and levels include that rearrangement. ", "HSE06": 3.31, "HISS": 3.99, "TASK": 2.68, "r²SCAN": 2.42}, {"member": "75%: a vacancy of O, with amorphous In₃GaZn₂O₈", "note": "In HSE06 these two charges are never the lowest together. With the passivant: In HSE06 these atoms have left their sites in the clean stack, by up to 2.5 Å: in charge +5, +4, +3 and +1, N261 and O193. The energies and levels of such a charge include that rearrangement. With the passivant: In HSE06's charge +5 the stack has rebonded well beyond the defect, and an atom over 5 Å away has moved by over 1 Å. Its energy and levels include that rearrangement. ", "HSE06": 1.06, "HISS": 1.53, "TASK": 0.08, "r²SCAN": 0.21}], "agreement": {"margin": 0.05, "HISS against HSE06": {"on_each_member's_sign": {"agree": 2, "disagree": 0}, "on_each_pair's_order": {"agree": 1, "disagree": 0}, "mean_difference": 0.575, "mean_absolute_difference_as_percent_of_the_mean_size": 26.3, "mean_absolute_difference_in_changes_between_members_as_percent_of_their_mean_size": 9.3}, "TASK against HSE06": {"on_each_member's_sign": {"agree": 2, "disagree": 0}, "on_each_pair's_order": {"agree": 1, "disagree": 0}, "mean_difference": -0.805, "mean_absolute_difference_as_percent_of_the_mean_size": 36.8, "mean_absolute_difference_in_changes_between_members_as_percent_of_their_mean_size": 15.6}, "r²SCAN against HSE06": {"on_each_member's_sign": {"agree": 2, "disagree": 0}, "on_each_pair's_order": {"agree": 1, "disagree": 0}, "mean_difference": -0.87, "mean_absolute_difference_as_percent_of_the_mean_size": 39.8, "mean_absolute_difference_in_changes_between_members_as_percent_of_their_mean_size": 1.8}}}, {"quantity": "the level +1/0 with the passivant, in eV over the valence edge of the material that each member names", "methods_and_checks": ["Plane-wave PAW DFT, with waves that fade out about a cutoff of 510 eV and end at 561, the one k-point (¼, ¼, ¼) and 0.01 eV of Gaussian smearing. The meta-GGA r²SCAN and the screened hybrid HSE06 each relaxed all the atoms, at a fixed lattice. The learned potential PET-MAD proposed the forms. Each defect is in its lowest held charge, and a group such as OH is whole unless a note says otherwise. A layer's band edges are calculated apart, in the same functional on a k-mesh, and lined up by the potential at its inner atoms. They are the bulk material's, and lack a thin layer's confinement, though a monolayer's are those of the lone sheet. A crystal's have r²SCAN's shift from spin–orbit coupling, which nothing else has, and a glass's lie in the tails of its bands. Against 10 measured activation energies of H₂'s reaction with dangling bonds and of the H's loss, with zero-point terms, HSE06 was 0.35 eV off on average (16% of their size). That missed our marks, but beat predicting no change between like cases. The others' mean misses were: HISS 0.36 eV (17%), r²SCAN 0.39 eV (18%). At the Si and Ge of a channel, its barriers counted from H₂ in the gas were on average 0.33 eV too low (21%), and its energies to free an H atom 0.48 eV too high (18%). Some of the measured barriers count from H₂ dissolved in the oxide, which could move that first error by 0.1 eV (6%) either way. Those are all in Si, SiGe, SiC or SiO₂, and no other material's, passivant's or step's energy was checked. r²SCAN's anharmonic X–H stretches were on average 2.6% from 12 measured ones, some of them on free surfaces. That failed our check, as it did no better between like cases than predicting no change. Against 10 measured levels of dangling bonds at Si and SiC under SiO₂, HSE06 was 0.58 eV off on average (28% of the gap). That failed our check, as it did no better between like cases than predicting no change. On Si its +1/0 levels were on average 0.31 eV too low (28%), and its 0/−1 levels 0.13 eV too high (12%). On SiC those of a C adatom over a second-layer C, which may not be the measured centre, were 2.01 eV too high (62%). Against 46 measured levels of main-group defects in bulk crystals, placed in the middle of such stacks' channels, HSE06 gave a value for 43, and was 0.13 eV off on average (7% of the gap). That missed our marks, but beat predicting no change between like cases. Against 24 measured levels of transition metals placed likewise, HSE06 was 0.18 eV off on average (13% of the gap). That passed our check. Against 9 measured levels in insulators, which are less surely assigned, HSE06 gave a value for 7, and was 0.54 eV off on average (8% of the insulator's calculated gap), mostly too low. That missed our marks, but beat predicting no change between like cases. Against 36 measured valence offsets at insulators, HSE06 was 0.73 eV off on average (36% of their size), mostly too low. That missed our marks, but beat predicting no change between like cases. HSE06's isotropic hyperfine couplings were a median of 22% from 9 measured ones. That missed our marks, but beat predicting no change between like cases."], "members": [{"member": "25%: a vacancy of O, with amorphous InGa₃Zn₂O₈", "note": "In HSE06 these two charges are never the lowest together. In HSE06's charge +1 the passivated vacancy has moved or spread, by the test that the bare one has. Such a charge's energies and levels include that rearrangement. Bare: In HSE06's charge +2 the stack has rebonded well beyond the defect, and an atom over 5 Å away has moved by over 1 Å. Its energy and levels include that rearrangement. With the passivant: In HSE06 these atoms have left their sites in the clean stack, by up to 2.8 Å: in charge +5, +4 and +1, N261, Ga15, Zn42, O91 and Hf144; in charge +3, N261, Ga15, Zn42 and Hf144; in charge +2, Ga15, Zn42 and Hf144; in charge −1, Zn51. The energies and levels of such a charge include that rearrangement. With the passivant: In charge +1, 0 and −1 the atoms ended in different forms in HSE06 and r²SCAN, so part of their difference is one of structure. With the passivant: In HSE06's charge +5, +4, +3, +2 and +1 the stack has rebonded well beyond the defect, and an atom over 5 Å away has moved by over 1 Å. Its energy and levels include that rearrangement. "}, {"member": "75%: a vacancy of O, with amorphous In₃GaZn₂O₈", "note": "In HSE06 these two charges are never the lowest together. With the passivant: In HSE06 these atoms have left their sites in the clean stack, by up to 2.5 Å: in charge +5, +4, +3 and +1, N261 and O193. The energies and levels of such a charge include that rearrangement. With the passivant: In HSE06's charge +5 the stack has rebonded well beyond the defect, and an atom over 5 Å away has moved by over 1 Å. Its energy and levels include that rearrangement. ", "HSE06": 2.1, "HISS": 2.54, "TASK": 1.1, "r²SCAN": 1.02}]}, {"quantity": "the level 0/−1 with the passivant, in eV over the valence edge of the material that each member names", "methods_and_checks": ["Plane-wave PAW DFT, with waves that fade out about a cutoff of 510 eV and end at 561, the one k-point (¼, ¼, ¼) and 0.01 eV of Gaussian smearing. The meta-GGA r²SCAN and the screened hybrid HSE06 each relaxed all the atoms, at a fixed lattice. The learned potential PET-MAD proposed the forms. Each defect is in its lowest held charge, and a group such as OH is whole unless a note says otherwise. A layer's band edges are calculated apart, in the same functional on a k-mesh, and lined up by the potential at its inner atoms. They are the bulk material's, and lack a thin layer's confinement, though a monolayer's are those of the lone sheet. A crystal's have r²SCAN's shift from spin–orbit coupling, which nothing else has, and a glass's lie in the tails of its bands. Against 10 measured activation energies of H₂'s reaction with dangling bonds and of the H's loss, with zero-point terms, HSE06 was 0.35 eV off on average (16% of their size). That missed our marks, but beat predicting no change between like cases. The others' mean misses were: HISS 0.36 eV (17%), r²SCAN 0.39 eV (18%). At the Si and Ge of a channel, its barriers counted from H₂ in the gas were on average 0.33 eV too low (21%), and its energies to free an H atom 0.48 eV too high (18%). Some of the measured barriers count from H₂ dissolved in the oxide, which could move that first error by 0.1 eV (6%) either way. Those are all in Si, SiGe, SiC or SiO₂, and no other material's, passivant's or step's energy was checked. r²SCAN's anharmonic X–H stretches were on average 2.6% from 12 measured ones, some of them on free surfaces. That failed our check, as it did no better between like cases than predicting no change. Against 10 measured levels of dangling bonds at Si and SiC under SiO₂, HSE06 was 0.58 eV off on average (28% of the gap). That failed our check, as it did no better between like cases than predicting no change. On Si its +1/0 levels were on average 0.31 eV too low (28%), and its 0/−1 levels 0.13 eV too high (12%). On SiC those of a C adatom over a second-layer C, which may not be the measured centre, were 2.01 eV too high (62%). Against 46 measured levels of main-group defects in bulk crystals, placed in the middle of such stacks' channels, HSE06 gave a value for 43, and was 0.13 eV off on average (7% of the gap). That missed our marks, but beat predicting no change between like cases. Against 24 measured levels of transition metals placed likewise, HSE06 was 0.18 eV off on average (13% of the gap). That passed our check. Against 9 measured levels in insulators, which are less surely assigned, HSE06 gave a value for 7, and was 0.54 eV off on average (8% of the insulator's calculated gap), mostly too low. That missed our marks, but beat predicting no change between like cases. Against 36 measured valence offsets at insulators, HSE06 was 0.73 eV off on average (36% of their size), mostly too low. That missed our marks, but beat predicting no change between like cases. HSE06's isotropic hyperfine couplings were a median of 22% from 9 measured ones. That missed our marks, but beat predicting no change between like cases."], "members": [{"member": "25%: a vacancy of O, with amorphous InGa₃Zn₂O₈", "note": "In HSE06 these two charges are never the lowest together. In HSE06's charge +1 the passivated vacancy has moved or spread, by the test that the bare one has. Such a charge's energies and levels include that rearrangement. Bare: In HSE06's charge +2 the stack has rebonded well beyond the defect, and an atom over 5 Å away has moved by over 1 Å. Its energy and levels include that rearrangement. With the passivant: In HSE06 these atoms have left their sites in the clean stack, by up to 2.8 Å: in charge +5, +4 and +1, N261, Ga15, Zn42, O91 and Hf144; in charge +3, N261, Ga15, Zn42 and Hf144; in charge +2, Ga15, Zn42 and Hf144; in charge −1, Zn51. The energies and levels of such a charge include that rearrangement. With the passivant: In charge +1, 0 and −1 the atoms ended in different forms in HSE06 and r²SCAN, so part of their difference is one of structure. With the passivant: In HSE06's charge +5, +4, +3, +2 and +1 the stack has rebonded well beyond the defect, and an atom over 5 Å away has moved by over 1 Å. Its energy and levels include that rearrangement. ", "HSE06": 2.18, "HISS": 2.77, "TASK": 1.42, "r²SCAN": 1.32}, {"member": "75%: a vacancy of O, with amorphous In₃GaZn₂O₈", "note": "In HSE06 these two charges are never the lowest together. With the passivant: In HSE06 these atoms have left their sites in the clean stack, by up to 2.5 Å: in charge +5, +4, +3 and +1, N261 and O193. The energies and levels of such a charge include that rearrangement. With the passivant: In HSE06's charge +5 the stack has rebonded well beyond the defect, and an atom over 5 Å away has moved by over 1 Å. Its energy and levels include that rearrangement. ", "HSE06": 1.54, "HISS": 2.19, "r²SCAN": 0.75}]}]}